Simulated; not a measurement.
{"formula": "Hf3Si2", "space_group": "P4/mbm", "property": "relaxed structure and ground state", "method": {"name": "r²SCAN", "program": "ABINIT 10.8.3", "in_general": "The crystal is relaxed with density functional theory in ABINIT, a plane-wave PAW code, using r²SCAN, a meta-GGA functional, with spin. DFT starts from a learned potential's guess (PET-MAD or PET-OMat) where that lies near the starting structure, and from the starting structure too where the guess goes far. A few collinear magnetic orders are tried wherever a moment survives, and the relaxation keeps the starting symmetry unless such an order lowers it. All this is at 0 K, for perfectly ordered crystals, without zero-point energy, spin–orbit coupling, a Hubbard U or long-range dispersion forces. ABINIT's PAW files are the JTH set, which was made with PBE."}, "values": {"volume_Å3_per_atom": 17.96, "density_g_per_cm3": 10.94, "formation_energy_eV_per_atom": -0.841, "band_gap_eV": 0.0, "magnetic_order": "none"}, "structure": {"cell": {"a": 7.002, "c": 3.663}, "sites": [["Hf", "2a", 0, 0, 0], ["Hf", "4h", 0.1732, 0.6732, 0.5], ["Si", "4g", 0.3764, 0.8764, 0]], "relaxed_in": "r²SCAN", "starting_structure": "a calculated one from the Materials Project", "before_relaxation": {"space_group": "P4/mbm", "cell": {"a": 6.99, "c": 3.663}, "sites": [["Hf", "2a", 0, 0, 0], ["Hf", "4h", 0.1732, 0.6732, 0.5], ["Si", "4g", 0.3764, 0.8764, 0]]}}, "notes_on_the_results": {"notes": ["Relaxed Hf₃Si₂: space group P4/mbm, 10 atoms in the primitive cell, 17.96 Å³ per atom, 10.94 g/cm³", "Neighbours: Hf1 has 4 Si at 2.77 Å and 10 Hf (8 at 3.17 and 2 at 3.66 Å). Hf2 has 6 Si (2 at 2.72 and 4 at 2.79 Å) and 11 Hf (4 at 3.17, 1 at 3.43 and 6 at 3.66 Å). Si has 1 Si at 2.45 Å and 8 Hf (2 at 2.72, 2 at 2.77 and 4 at 2.79 Å).", "Formation energy: −0.841 eV per atom, from hcp Hf (space group P6_3/mmc) and Si (space group Fd-3m).", "Magnetism: no moments. No lower state came from starting with parallel spins. The first, coarse run had moments, which died in the relaxation.", "Band gap (r²SCAN): none, so it is a metal. The density of states at the Fermi level, averaged over about 0.1 eV, is 0.62 per eV per atom."]}, "run_times": {"this_calculation": ["ABINIT, r²SCAN single point, 4 runs (10 atoms): from 2.6 min (160 k-points, light settings) to 14 min (160 k-points, spin-polarised, light settings) on 16 vCPUs (AMD EPYC), summing to 28 min.", "The learned potential PET-OMat, finite-difference Hessian to precondition DFT's relaxation, 3 runs (10 atoms): 9 to 13 s each on 4 vCPUs, summing to 34 s.", "ABINIT, r²SCAN relaxation, 3 runs (10 atoms): from 6.8 min (252 k-points, 2 steps) to 52 min (108 k-points, spin-polarised, 3 steps) on 16 vCPUs (AMD EPYC), summing to 1.8 h.", "ABINIT, r²SCAN single point with band energies (10 atoms, 252 k-points, bands at 74 k-points): 6.3 min on 16 vCPUs (AMD EPYC).", "Together these used 38 vCPU-hours."]}}